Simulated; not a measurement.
{"formula": "Li4Fe2Cr3Ti3O16", "space_group": "P1", "property": "Mössbauer parameters", "of": {"nucleus": "57Fe"}, "method": {"name": "r²SCAN", "program": "dft", "known_error": ""}, "notes": ["The parameters are for atoms at rest. Velocities are for the γ ray of 14.41 keV. They are calculated without the U, on the structure and in the magnetic order that r²SCAN+U gave. The splitting has the sign of eQVzz, for the excited level's tabulated quadrupole moment Q of +160 mb (Stone, IAEA, INDC(NDS)-0833, 2021). A site's number counts its element's sites in the structure's order.", "The isomer shift is against α-iron, at room temperature, from the density at the nucleus by a straight line that is fitted to the measured shifts of 37 sites. It puts iron(III) oxides about 0.1 mm/s too high, and high-spin iron(II) salts as much too low. A negative field opposes the moment. The field isn't given as a value for a crystal with a gap, or with O, S, F, Cl or Br, since in high-spin iron(III) salts the functional gives only about 55% of the measured one, and in high-spin iron(II) salts the orbital and dipolar parts, which are left out, can cancel most of it.", "The gradients are those of the magnetic state, whose order, uneven filling of the orbitals or slight distortion can give a site a gradient or an asymmetry that the structure's symmetry forbids.", "The remaining notes are on the crystal's structure and ground state.", "In our tests on oxides, the gap in r²SCAN with a U missed measured ones by 0.5 eV on average, and was about as often too wide as too narrow.", "r²SCAN+U can choose the wrong magnetic order, or give one to a crystal that really has none."], "caution": "The crystal's structure or ground state is in some doubt; see the notes after the results.", "structure": {"cell": {"a": 5.827, "b": 5.839, "c": 9.486, "alpha": 90.23, "beta": 89.95, "gamma": 60.23}, "sites": [["Li", "1a", 0, 0, 0], ["Li", "1a", -0.002, 0.0128, 0.4964], ["Li", "1a", 0.3357, 0.3381, 0.5977], ["Li", "1a", 0.6609, 0.6846, 0.1014], ["Fe", "1a", 0.34, 0.3468, 0.0022], ["Fe", "1a", 0.6758, 0.6692, 0.5016], ["Cr", "1a", 0.1763, 0.6789, 0.287], ["Cr", "1a", 0.6605, 0.1794, 0.2805], ["Cr", "1a", 0.8308, 0.8389, 0.7814], ["Ti", "1a", 0.1618, 0.1974, 0.272], ["Ti", "1a", 0.3422, 0.8349, 0.7763], ["Ti", "1a", 0.8391, 0.3455, 0.7814], ["O", "1a", 0.0025, 0.0082, 0.6817], ["O", "1a", 0.0047, 0.0104, 0.1841], ["O", "1a", 0.0325, 0.5013, 0.16], ["O", "1a", 0.1642, 0.1717, 0.8933], ["O", "1a", 0.1668, 0.6837, 0.8929], ["O", "1a", 0.3298, 0.3444, 0.3909], ["O", "1a", 0.3276, 0.8398, 0.3921], ["O", "1a", 0.4716, 0.4991, 0.1637], ["O", "1a", 0.4765, 0.0508, 0.1559], ["O", "1a", 0.5181, 0.9679, 0.6556], ["O", "1a", 0.5201, 0.5226, 0.6604], ["O", "1a", 0.6635, 0.6725, 0.8912], ["O", "1a", 0.6783, 0.1746, 0.8945], ["O", "1a", 0.8402, 0.3344, 0.3947], ["O", "1a", 0.8507, 0.8385, 0.3872], ["O", "1a", 0.965, 0.5223, 0.6578]], "relaxed_in": "r²SCAN+U (U = 2.5 eV on Fe, 1 eV on Cr and 1.4 eV on Ti)", "starting_structure": "a calculated one from the Materials Project"}, "values": {"sites": {"Fe1": {"isomer_shift_mm_per_s": 0.55, "quadrupole_splitting_mm_per_s": 0.45, "Vzz_1e21_V_per_m2": 2.6, "asymmetry": 0.41, "Vzz_axis": "at 70° to its shortest bond (to O)", "contact_hyperfine_field_T": null, "spin_moment_in_atomic_sphere_μB": 3.89}, "Fe2": {"isomer_shift_mm_per_s": 0.55, "quadrupole_splitting_mm_per_s": -0.42, "Vzz_1e21_V_per_m2": -2.5, "asymmetry": 0.27, "Vzz_axis": "at 24° to its shortest bond (to O)", "contact_hyperfine_field_T": null, "spin_moment_in_atomic_sphere_μB": 3.87}}, "mean_isomer_shift_mm_per_s": 0.55}, "ground_state": {"method": "r²SCAN+U", "program": "dft", "energy_above_hull_meV_per_atom": 39, "magnetic_order": "ferrimagnetic"}, "notes_on_the_results": {"notes": ["At Fe1 the calculation gives a contact hyperfine field of −28.6 T.", "At Fe2 the calculation gives a contact hyperfine field of −29.3 T.", "By Löwdin's projections, Fe1's d orbitals hold 5.82 electrons, and dxy + dx²−y² − (dxz + dyz)/2 − dz² is +0.06, with z along the axis of Vzz; Fe2's d orbitals hold 5.83 electrons, and dxy + dx²−y² − (dxz + dyz)/2 − dz² is −0.02, with z along the axis of Vzz. These counts move charge from anions to cations, so they compare only between sites with like neighbours, and to about 0.03 electron. A positive imbalance makes Vzz more positive, but uneven p orbitals, which aren't counted, often outweigh it.", "The remaining notes are on the crystal's structure and ground state.", "The electrons with a U may settle in several states, and this is the lowest that a search found in this cell."]}, "run_times": {"this_property": ["r²SCAN single point, 3 runs (28 atoms, spin-polarised): from 56 s (32 k-points) to 4.2 min (168 k-points) on 16 vCPUs, summing to 7.0 min.", "r²SCAN single point with electric field gradients (28 atoms, 168 k-points, spin-polarised): 1.9 min on 16 vCPUs (AMD EPYC).", "Together these used 2.4 vCPU-hours."]}}